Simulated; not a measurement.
{"formula": "Y3Ir2PdSn3", "space_group": "P-62m", "property": "Mössbauer parameters", "of": {"nucleus": "119Sn"}, "method": {"name": "r²SCAN", "program": "dft", "known_error": "In our tests its isomer shifts missed 27 measured ones by 0.12 mm/s on average, and its splittings were typically a quarter off, and too large for tin(II)."}, "notes": ["The parameters are for atoms at rest. Velocities are for the γ ray of 23.87 keV. The splitting has the sign of eQVzz, for the excited level's tabulated quadrupole moment Q of −132 mb (Stone, IAEA, INDC(NDS)-0833, 2021).", "The isomer shift is against CaSnO₃ or SnO₂, from the density at the nucleus by a straight line that is fitted to the measured shifts of 27 sites. How well it ranks similar crystals hasn't been tested.", "Spin–orbit coupling is left out, which can move the gradients at and beside Ir and Sn. In our tests it moved some heavy elements' by next to nothing, and Bi's in Bi₂Se₃ by over half."], "structure": {"cell": {"a": 7.567, "c": 3.848}, "sites": [["Y", "3f", 0.4062, 0, 0], ["Ir", "2d", "1/3", "2/3", 0.5], ["Pd", "1a", 0, 0, 0], ["Sn", "3g", 0.733, 0, 0.5]], "relaxed_in": "r²SCAN", "starting_structure": "a calculated one from the Open Quantum Materials Database"}, "values": {"sites": {"Sn": {"isomer_shift_mm_per_s": 1.69, "quadrupole_splitting_mm_per_s": 0.92, "Vzz_1e21_V_per_m2": -11.1, "asymmetry": 0.11, "Vzz_axis": "at right angles to c"}}}, "ground_state": {"method": "r²SCAN", "program": "dft", "energy_above_hull_meV_per_atom": 21, "magnetic_order": "none"}, "notes_on_the_results": {"notes": ["By Löwdin's projections, Sn's valence shell holds 1.34 s and 2.93 p electrons, of which the p orbital along the axis of Vzz holds 1.06 electrons, and the two across it 0.93 each on average. These counts move charge from anions to cations, so they compare only between sites with like neighbours, and to about 0.03 electron. In our tests an imbalance of under 0.2 electron followed the gradient poorly. In a few test crystals an s electron was worth about +3.6 mm/s of shift, and a p electron −0.4."]}, "run_times": {"this_property": ["r²SCAN single point with electric field gradients (9 atoms, 2,541 k-points): 27 s on 16 vCPUs (AMD EPYC).", "r²SCAN single point with electric field gradients (9 atoms, 1,377 k-points): 40 s on 4 vCPUs (AMD EPYC).", "r²SCAN single point (9 atoms, 637 k-points): 28 s on 4 vCPUs (AMD EPYC).", "Together these used 12 vCPU-minutes."]}}